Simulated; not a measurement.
{"formula": "La4Cu2ZnMoO12", "space_group": "C2/m", "property": "relaxed structure and formation energy", "method": {"name": "r²SCAN+U (U = 3 eV on Cu and 2.7 eV on Mo)", "program": "dft", "known_error": "On oxides, oxysalts and halides of mono- and divalent Cu in our tests, each left out of the fit of its elements' energies, it missed measured formation enthalpies by 0.02 eV per atom on average. Its competing phases and elements may have used any of our builds. Put on one zero, their energies agreed within 0.13 meV per atom in nine of ten, but about one magnetic run in fifty ended in another state."}, "notes": ["The hull is built from a list of measured and predicted phases of these elements, in the same method. Most of those were relaxed by a learned potential and then loosely by DFT, which in a few left the potential's cell as it was.", "The energies of the metals with a U, and of O₂, F₂ and Cl₂, each have a shift that is fitted to measured formation enthalpies.", "A label such as La1 counts that element's sites, in the structure's order.", "In our tests on ten oxides and oxychlorides of divalent Cu, the gap in r²SCAN with a U missed measured ones by 0.4 eV on average, and was from 1.0 too narrow to 0.4 too wide.", "r²SCAN+U can choose the wrong magnetic order, or give one to a crystal that really has none."], "caution": "Some of these results are doubtful; see the notes after them.", "values": {"formation_energy_eV_per_atom": -2.684, "energy_above_hull_meV_per_atom": 18, "band_gap_eV": 1.91, "density_g_per_cm3": 5.72, "volume_Å3_per_atom": 15.03, "magnetic_order": "antiferromagnetic", "kind_of_order_is_decided_in_this_method": true, "net_moment_μB_per_formula_unit": 0.0, "dimensions_of_bonding": 3, "is_polar": false, "nearest_neighbours_Å": {"Mo–O": 1.8, "Zn–O": 1.83, "Cu–O": 1.84, "La–O": 2.4}, "neighbours": {"La1 and La5": "8 O at 2.45 to 2.83 Å [LaO₈ cube]", "La2 and La3": "8 O (6 at 2.45 to 2.47 and 2 at 2.78 to 2.80 Å) [LaO₈ cube]", "La4": "8 O at 2.40 to 2.78 Å [distorted LaO₈ cube]", "Cu": "3 O (1 at 1.84, 1 at 1.85 and 1 at 1.96 Å) [CuO₃, flat, with angles of 100, 101 and 159°]", "Zn": "5 O (2 at 1.83 to 1.84, 1 at 2.07 and 2 at 2.63 Å, the nearest two 159° apart)", "Mo": "5 O at 1.80 to 1.92 Å [MoO₅ trigonal bipyramid]", "O1 and O2": "1 Zn at 1.83 to 1.84 Å and 3 La at 2.40 to 2.51 Å", "O3": "2 Cu at 1.96 Å, 1 Zn at 2.07 Å and 2 La at 2.67 and 2.77 Å", "O4 and O6": "1 Mo at 1.89 to 1.92 Å and 3 La at 2.45 to 2.50 Å", "O5": "1 Mo at 1.80 Å and 2 La at 2.78 and 2.83 Å", "O7": "1 Mo at 1.82 Å, 1 Zn at 2.63 Å and 2 La at 2.78 and 2.80 Å", "O8 and O9": "1 Cu at 1.84 to 1.85 Å and 3 La at 2.45 to 2.52 Å"}, "shortest_distances_of_other_pairs_Å": {"La–Cu": 3.36, "La–Zn": 3.36, "Cu–Cu": 3.42, "Cu–Zn": 3.48, "La–Mo": 3.58, "La–La": 3.82, "Zn–Mo": 3.98, "Cu–Mo": 3.99}, "lowest_mixture_of_other_formulas": [{"formula": "La2MoO6", "space_group": "I4_1/acd", "share_of_atoms": 0.45, "formation_energy_eV_per_atom": -3.151, "structure_is_from": "the Materials Project"}, {"formula": "La2CuO4", "space_group": "I4/mmm", "share_of_atoms": 0.35, "formation_energy_eV_per_atom": -2.946, "structure_is_from": "the Materials Project"}, {"formula": "CuO", "space_group": "C2/c", "share_of_atoms": 0.1, "formation_energy_eV_per_atom": -0.813, "structure_is_from": "the Materials Project"}, {"formula": "ZnO", "space_group": "P6_3mc", "share_of_atoms": 0.1, "formation_energy_eV_per_atom": -1.71, "structure_is_from": "the Materials Project"}], "energy_above_that_mixture_meV_per_atom": 18}, "structure": {"cell": {"a": 13.799, "b": 7.948, "c": 12.949, "beta": 122.17}, "sites": [["La", "2a", 0, 0, 0], ["La", "2b", 0, 0.5, 0], ["La", "4e", 0.25, 0.25, 0], ["La", "4h", 0, 0.2405, 0.5], ["La", "4i", 0.2446, 0, 0.496], ["Cu", "8j", 0.1991, 0.2154, 0.2506], ["Zn", "4i", 0.0225, 0, 0.7527], ["Mo", "4i", 0.4625, 0, 0.2532], ["O", "4i", 0.036, 0, 0.4125], ["O", "4i", 0.1279, 0, 0.9171], ["O", "4i", 0.1303, 0, 0.2524], ["O", "4i", 0.3724, 0, 0.0777], ["O", "4i", 0.4085, 0, 0.7496], ["O", "4i", 0.4535, 0, 0.5743], ["O", "8j", 0.1018, 0.2991, 0.7489], ["O", "8j", 0.1267, 0.2517, 0.0849], ["O", "8j", 0.2071, 0.2458, 0.5837]], "relaxed_in": "r²SCAN+U (U = 3 eV on Cu and 2.7 eV on Mo)", "before_relaxation": {"source": "a calculated one from the Materials Project", "space_group": "P-1", "cell": {"a": 7.997, "b": 8.031, "c": 11.687, "alpha": 100.03, "beta": 99.9, "gamma": 119.69}, "sites": [["La", "1a", 0, 0, 0], ["La", "1c", 0, 0.5, 0], ["La", "1d", 0.5, 0, 0], ["La", "1e", 0.5, 0.5, 0], ["La", "2i", 0.2378, 0.2384, 0.4975], ["La", "2i", 0.2452, 0.7487, 0.4941], ["Cu", "2i", 0.0216, 0.6723, 0.7497], ["Cu", "2i", 0.4201, 0.7711, 0.2512], ["Zn", "2i", 0.0283, 0.2413, 0.7532], ["Mo", "2i", 0.4627, 0.294, 0.2539], ["O", "2i", 0.0362, 0.3697, 0.417], ["O", "2i", 0.0367, 0.8755, 0.4141], ["O", "2i", 0.1273, 0.2896, 0.9193], ["O", "2i", 0.1281, 0.7949, 0.9165], ["O", "2i", 0.1356, 0.61, 0.2514], ["O", "2i", 0.1951, 0.1558, 0.2529], ["O", "2i", 0.3702, 0.2051, 0.0756], ["O", "2i", 0.378, 0.71, 0.0844], ["O", "2i", 0.3953, 0.4421, 0.7486], ["O", "2i", 0.4087, 0.8409, 0.7484], ["O", "2i", 0.4518, 0.1214, 0.5824], ["O", "2i", 0.4519, 0.6174, 0.5709]]}}, "notes_on_the_results": {"notes": ["DFT reaches this structure both by itself and after a learned potential has taken the relaxation's first steps. No distortion of lower symmetry was looked for, except any that an order of spins or orbitals brings, so the crystal may be unstable against one.", "The crystal's relaxation began in space group P-1 with 40 atoms in the primitive cell, and ended within 0.03 Å of the higher symmetry of space group C2/m.", "Through its 8 O, each La shares edges with 6 La, 0 to 4 Cu, 0 to 2 Zn and 0 to 2 Mo, and corners with 2 La and 0 to 4 Cu. Through its 3 O, Cu shares edges with 2 La, and corners with 4 La, 1 Cu (Cu–O–Cu 121°) and 1 Zn. Through its 5 O, Zn shares edges with 6 La, and corners with 2 Cu and 2 Mo. Through its 5 O, Mo shares edges with 6 La, and corners with 2 Zn.", "The formation energy is relative to double hcp La, Cu's fitted energy, hcp Zn, Mo's fitted energy and O₂'s fitted energy.", "No other structure of this formula was found to lie lower.", "Occupations of the d shells' natural orbitals, out of 1 for each spin, with U = 3 eV on Cu and 2.7 eV on Mo: Cu, majority 1.00 × 2, 0.99 × 2, 0.97 and minority 1.00 × 2, 0.99, 0.98, 0.37; Mo, 0.43, 0.42, 0.41, 0.35 × 2 in both spins.", "The electrons with a U may settle in several states, and this is the lowest that a search found in this cell.", "Whether the band gap is direct is left open, since the calculated cell is nearly 2 copies of a smaller one, whose bands it folds together."]}, "run_times": {"relaxation_and_ground_state": ["The learned potential PET-MAD, first guess at the structure, which DFT may not use (40 atoms): 21 s on 4 vCPUs (AMD EPYC).", "r²SCAN+U single point, 33 runs: from 8 s (40 atoms, 12 k-points, light settings) to 95 s (80 atoms, 36 k-points, spin-polarised) on 16 vCPUs, summing to 18 min.", "r²SCAN+U search for the lowest filling of the orbitals, 3 runs (40 atoms, spin-polarised, light settings): from 22 s (6 k-points) to 48 s (8 k-points) on 16 vCPUs (AMD EPYC), summing to 97 s.", "r²SCAN+U relaxation, 6 runs (spin-polarised): from 42 s (40 atoms, 18 k-points, 5 steps) to 4.5 min (80 atoms, 12 k-points, 7 steps) on 16 vCPUs, summing to 9.9 min.", "r²SCAN+U single point with band energies, 3 runs (40 atoms, 75 k-points, spin-polarised): from 2.1 min (bands at 63 k-points) to 3.9 min (bands at 85 k-points) on 16 vCPUs, summing to 9.5 min.", "Together these used 10 vCPU-hours."]}}